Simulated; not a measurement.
{"material": "amorphous Ta₅₉Mg₃₀Hf₁₁ oxide", "family": "amorphous high-κ oxides", "design": {"base": "Ta", "second": "Hf", "second_percent": 11, "third": "Mg", "third_percent": 30, "fourth": null, "fourth_percent": 0, "nitrogen": 0}, "nominal_atomic_percent": {"Hf": 3.67, "Mg": 10.02, "O": 66.61, "Ta": 19.7}, "method": "One cell of this glass, which learned potentials quenched from the melt and DFT then relaxed. One cell's values scatter about the glass's. Springs kept the hot anions from pairing. So fast a quench leaves more disorder than a real glass has, and the composition may really crystallise or unmix. VASP then calculated the cells in r²SCAN+rVV10 at one k-point, without spin. A cell counts as relaxed if no force is over 0.15 eV/Å. A learned potential proposes how the ions follow a strain or a field, and directions in which it slides are pinned. That can leave one cell's modulus a fifth too high. The moduli are Voigt's averages, an upper bound. Neighbours are counted within 1.32 times the cation's usual distance to its three nearest anions, and their means are over the cations. The mean bond length averages each kind of bond's median. The formation energy is from the elements' crystals and molecules, whose runs had their own cutoff and k-meshes, with no correction. The electrons' responses are plain r²SCAN's. The spectrum is of independent electrons on a finer mesh, with the empty bands raised by HSE06's shift. Tauc's line is fitted where α is 30,000 to 200,000 per cm, and no gap is given where it ends well below the cells' lowest transitions. The index is at 633 nm, from ε∞ in a finite field, with that spectrum's dispersion.", "check_against_measurements": {"summary": "Against measurements on dense films and bulk glasses of oxides and oxynitrides, this method's mean error, and its root-mean-square error in a change, were: density 1% low and 5% (45 cases); Young's modulus 18% low and 21% (29 cases); index 1% high and 3% (34 cases); dielectric constant κ 3% low and 37% (76 cases); Tauc gap 13% low and 23% (31 cases, and 1 with no value). Over amorphous materials of all sorts, they were 1% high and 2% for 50 bond lengths, and 1% high and 13% for 53 coordination numbers. No formation energy or thermal conductivity was compared.", "properties": {"density": {"bar": "met", "least_change_taken_as_resolved": "12%"}, "Young's modulus": {"bar": "missed, with an error in a change of 21% (23% among films), against a bar of 11% and 64% for predicting no change", "least_change_taken_as_resolved": "26%"}, "refractive index": {"bar": "missed, with an error in a change of 4.1% among films, against a bar of 3.5% and 19% for predicting no change", "least_change_taken_as_resolved": "7%"}, "dielectric constant κ": {"bar": "missed, with an error in a change of 37% (45% among films), against a bar of 15% and 90% for predicting no change", "least_change_taken_as_resolved": "57%"}, "Tauc gap": {"bar": "missed, with an error in a change of 23%, against a bar of 9% and 39% for predicting no change", "least_change_taken_as_resolved": "26%"}, "mean bond length": {"bar": "missed, with an error in a change of 2.7% among films, against a bar of 2% and 22% for predicting no change", "least_change_taken_as_resolved": "4%"}, "mean coordination number": {"bar": "missed, with an error in a change of 13% (15% among films), against a bar of 10% and 69% for predicting no change", "least_change_taken_as_resolved": "17%"}}}, "atoms_in_the_cell": {"Hf": 4, "Mg": 10, "O": 68, "Ta": 20}, "density_g_per_cm3": 6.894, "youngs_modulus_gpa": 87.49, "mean_coordination": 5.441, "mean_bond_length_angstrom": 1.994, "formation_energy_ev_per_atom": -3.106, "bulk_modulus_gpa": 79.968, "shear_modulus_gpa": 33.199, "failures": [], "structure_from_the_learned_potential": {"cubic_cell_side_angstrom": 11.125, "positions_angstrom": {"Hf": [[3.827, 3.84, 4.46], [4.495, 2.191, 1.265], [4.196, 8.142, 0.982], [8.896, 10.114, 9.699]], "Mg": [[0.421, 0.318, 4.443], [0.012, 0.176, 7.91], [9.344, 9.837, 2.124], [7.753, 7.474, 0.799], [7.71, 1.795, 8.996], [2.676, 4.855, 1.236], [6.694, 1.114, 3.763], [8.364, 2.31, 1.012], [10.661, 6.553, 1.15], [2.601, 6.542, 5.707]], "O": [[2.898, 2.762, 6.109], [3.69, 9.006, 2.821], [5.116, 9.954, 0.65], [4.756, 0.754, 2.78], [3.394, 6.04, 8.473], [2.224, 4.988, 10.317], [6.015, 7.321, 1.61], [10.85, 4.733, 9.183], [9.059, 6.785, 5.308], [2.299, 8.087, 0.427], [10.496, 4.452, 5.992], [7.646, 2.669, 2.939], [10.712, 6.931, 7.883], [9.18, 9.438, 4.274], [6.256, 6.593, 6.657], [7.424, 8.928, 5.827], [0.841, 7.124, 5.125], [1.357, 2.084, 2.181], [4.911, 4.281, 6.505], [0.737, 5.016, 1.814], [8.95, 6.047, 0.14], [4.405, 3.983, 0.188], [10.69, 8.633, 0.887], [7.453, 10.878, 2.432], [3.728, 7.874, 6.641], [5.167, 2.075, 5.041], [3.849, 6.271, 1.917], [5.729, 4.376, 3.511], [10.886, 9.822, 9.309], [7.204, 0.202, 9.968], [1.804, 0.597, 8.445], [8.781, 7.899, 2.426], [6.011, 7.728, 4.238], [8.314, 5.354, 8.232], [7.628, 4.165, 5.721], [7.479, 5.986, 3.268], [0.377, 2.597, 7.674], [3.542, 1.275, 10.961], [0.232, 2.294, 4.69], [10.596, 10.95, 6.075], [6.551, 2.716, 7.702], [3.983, 5.902, 4.506], [8.672, 8.03, 9.391], [3.483, 9.816, 9.467], [9.744, 4.428, 3.53], [7.923, 9.372, 0.301], [4.691, 7.423, 10.228], [9.528, 0.363, 0.387], [8.752, 3.033, 10.257], [6.387, 1.712, 0.775], [3.52, 3.412, 2.544], [9.626, 1.187, 8.727], [1.746, 4.3, 4.377], [10.851, 11.043, 2.687], [10.142, 2.597, 1.772], [4.611, 0.627, 7.726], [7.8, 0.756, 5.34], [1.47, 5.326, 7.027], [0.139, 6.878, 10.32], [5.813, 4.945, 9.044], [1.868, 7.931, 8.918], [4.968, 10.032, 5.279], [0.487, 2.202, 10.652], [2.298, 11.048, 4.44], [5.548, 8.904, 8.028], [3.797, 2.849, 8.698], [1.244, 10.713, 0.281], [8.453, 10.263, 7.76]], "Ta": [[8.755, 10.474, 5.931], [6.679, 4.899, 7.279], [3.392, 0.554, 9.204], [8.048, 7.848, 4.145], [9.4, 6.357, 9.452], [5.583, 8.426, 6.233], [6.711, 10.832, 0.688], [10.706, 6.286, 6.112], [10.451, 2.818, 9.423], [0.127, 0.91, 1.144], [1.353, 6.026, 8.918], [3.876, 8.077, 8.709], [7.914, 4.229, 3.89], [5.358, 6.22, 3.126], [0.997, 3.344, 6.07], [4.874, 2.322, 6.867], [0.841, 8.96, 10.726], [0.287, 3.518, 2.899], [3.894, 10.525, 3.817], [4.075, 4.486, 9.539]]}}, "structure_relaxed_by_dft": {"cubic_cell_side_angstrom": 11.091, "positions_angstrom": {"Hf": [[3.813, 3.811, 4.473], [4.512, 2.23, 1.277], [4.13, 8.138, 1.034], [8.874, 10.074, 9.676]], "Mg": [[0.433, 0.286, 4.411], [0.02, 0.194, 7.862], [9.316, 9.819, 2.08], [7.711, 7.438, 0.816], [7.67, 1.756, 8.951], [2.669, 4.863, 1.254], [6.684, 1.104, 3.747], [8.354, 2.273, 0.975], [10.57, 6.607, 1.199], [2.615, 6.547, 5.73]], "O": [[2.871, 2.766, 6.131], [3.699, 9.04, 2.868], [5.055, 9.917, 0.602], [4.785, 0.754, 2.749], [3.37, 6.007, 8.37], [2.25, 5.026, 10.313], [5.977, 7.349, 1.645], [10.841, 4.716, 9.159], [9.049, 6.774, 5.258], [2.229, 8.09, 0.506], [10.456, 4.439, 5.913], [7.629, 2.637, 2.905], [10.684, 6.92, 7.863], [9.084, 9.469, 4.197], [6.256, 6.538, 6.603], [7.456, 8.859, 5.84], [0.87, 7.129, 5.113], [1.367, 2.091, 2.123], [4.929, 4.237, 6.436], [0.734, 5.03, 1.809], [8.899, 6.021, 0.139], [4.446, 4.024, 0.231], [10.59, 8.689, 0.782], [7.412, 10.82, 2.428], [3.731, 7.888, 6.641], [5.084, 1.991, 5.031], [3.806, 6.279, 1.956], [5.708, 4.34, 3.494], [10.853, 9.794, 9.213], [7.17, 0.173, 9.929], [1.812, 0.607, 8.402], [8.862, 7.815, 2.396], [5.994, 7.719, 4.253], [8.346, 5.303, 8.15], [7.646, 4.101, 5.677], [7.427, 5.984, 3.248], [0.305, 2.552, 7.615], [3.536, 1.308, 10.966], [0.209, 2.264, 4.632], [10.564, 10.881, 6.037], [6.53, 2.715, 7.679], [3.969, 5.873, 4.525], [8.63, 7.999, 9.339], [3.457, 9.743, 9.466], [9.702, 4.442, 3.455], [7.882, 9.325, 0.305], [4.554, 7.256, 10.268], [9.467, 0.371, 0.397], [8.691, 3.025, 10.196], [6.388, 1.707, 0.748], [3.497, 3.408, 2.553], [9.589, 1.138, 8.726], [1.728, 4.263, 4.352], [10.878, 10.96, 2.644], [10.114, 2.561, 1.759], [4.627, 0.624, 7.804], [7.756, 0.793, 5.34], [1.436, 5.304, 6.991], [0.115, 6.858, 10.297], [5.838, 4.981, 8.995], [1.862, 7.889, 8.928], [5.018, 10.012, 5.31], [0.482, 2.199, 10.594], [2.326, 0.004, 4.501], [5.591, 8.774, 8.091], [3.819, 2.907, 8.703], [1.264, 10.719, 0.178], [8.389, 10.251, 7.738]], "Ta": [[8.706, 10.46, 5.91], [6.699, 4.838, 7.239], [3.367, 0.525, 9.238], [8.036, 7.827, 4.1], [9.372, 6.333, 9.423], [5.612, 8.384, 6.256], [6.665, 10.79, 0.682], [10.697, 6.277, 6.088], [10.392, 2.801, 9.374], [0.147, 0.906, 1.118], [1.339, 5.988, 8.895], [3.88, 8.012, 8.709], [7.876, 4.206, 3.846], [5.33, 6.208, 3.146], [0.958, 3.319, 6.028], [4.822, 2.297, 6.873], [0.837, 8.94, 10.634], [0.282, 3.519, 2.874], [3.923, 10.556, 3.875], [4.11, 4.542, 9.546]]}}, "run_times": ["melt and quench on the learned potential PET-MAD-S 1.6 (with VASP's single points, to correct its pressure), 6 runs (99 to 102 atoms): 6,328 to 6,879 s each on 4 vCPUs (AMD EPYC).", "r²SCAN+rVV10 relaxation in VASP, 6 runs (99 to 102 atoms): 369 to 1,044 s each on 16 vCPUs (AMD EPYC, Intel Xeon).", "r²SCAN response to a field in VASP, 4 runs (99 to 102 atoms): 962 to 2,348 s each on 16 vCPUs (AMD EPYC, Intel Xeon).", "r²SCAN+rVV10 force constants in VASP, 4 runs (99 to 102 atoms): 459 to 728 s each on 16 vCPUs (AMD EPYC, Intel Xeon).", "r²SCAN+rVV10 elastic constants in VASP, 6 runs (99 to 102 atoms): 876 to 1,865 s each on 16 vCPUs (AMD EPYC, Intel Xeon).", "HSE06 levels in VASP, 4 runs (99 to 102 atoms): 132 to 321 s each on 16 vCPUs (AMD EPYC, Intel Xeon).", "r²SCAN optical spectrum in VASP, 4 runs (99 to 102 atoms): 277 to 800 s each on 16 vCPUs (AMD EPYC, Intel Xeon)."]}